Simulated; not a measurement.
{"formula": "Y2AuSi", "space_group": "Amm2", "property": "relaxed structure and formation energy", "method": {"name": "r²SCAN", "program": "our DFT code", "known_error": "On alloys and other crystals with few anions or none in our tests, it missed measured formation enthalpies by 0.05 eV per atom and volumes by 1.5% on average. Its competing phases and elements may have used any of our builds. Put on one zero, their energies agreed within 0.13 meV per atom in nine of ten, but about one magnetic run in fifty ended in another state."}, "notes": ["A learned potential took the relaxation's first steps, and DFT finished it. No distortion of lower symmetry was looked for, except any that an order of spins or orbitals brings, so the crystal may be unstable against one.", "The values with spin–orbit coupling rest on a further run, with no atom moved. All the others leave it out. In our tests on six compounds, our DFT code and VASP differed by 0.01 eV per atom on average in the coupling's effect on the formation energy.", "The hull is built from a list of measured and predicted phases of these elements, in the same method. Most of those were relaxed by a learned potential and then loosely by DFT, which in a few left the potential's cell as it was.", "In our tests the cohesive energies of 22 transition metals missed by 0.4 eV per atom on average, and a compound carries its elements' errors in proportion.", "The states at the Fermi level are averaged over about 0.1 eV.", "A label such as Y1 counts that element's sites, in the structure's order.", "The formation energy is relative to hcp Y (ferromagnetic in r²SCAN, unlike the real metal; the moments lower that metal by about 40 meV per Y atom), fcc Au and diamond Si.", "Our list of phases has no other structure of this formula, so none was compared."], "structure": {"cell": {"a": 4.219, "b": 4.102, "c": 10.808}, "sites": [["Y", "2a", 0, 0, 0], ["Y", "2b", 0.5, 0, 0.2783], ["Au", "2a", 0, 0, 0.7188], ["Si", "2b", 0.5, 0, 0.5596]], "relaxed_in": "r²SCAN", "before_relaxation": {"source": "a calculated one from the Open Quantum Materials Database", "space_group": "Amm2", "cell": {"a": 4.225, "b": 4.092, "c": 10.886}, "sites": [["Y", "2a", 0, 0, 0], ["Y", "2b", 0.5, 0, 0.2801], ["Au", "2a", 0, 0, 0.719], ["Si", "2b", 0.5, 0, 0.5573]]}}, "values": {"formation_energy_eV_per_atom": -0.915, "energy_above_hull_meV_per_atom": 13, "cohesive_energy_eV_per_atom": 5.0, "band_gap_eV": 0.0, "states_at_fermi_level_per_eV_per_atom": 0.33, "unenhanced_sommerfeld_coefficient_mJ_per_K2_per_mol_of_atoms": 0.78, "density_g_per_cm3": 7.15, "volume_Å3_per_atom": 23.38, "magnetic_order": "none", "formation_energy_with_spin_orbit_eV_per_atom": -0.938, "band_gap_with_spin_orbit_eV": 0.0, "states_at_fermi_level_with_spin_orbit_per_eV_per_atom": 0.33, "dimensions_of_bonding": 3, "is_polar": true, "nearest_neighbours_Å": {"Au–Si": 2.72, "Y–Au": 3.01, "Y–Si": 3.01}, "neighbours": {"Y1": "4 Si at 3.01 Å, 3 Au (1 at 3.04 and 2 at 3.13 Å) and 6 Y (2 at 3.67 and 4 at 3.79 Å)", "Y2": "4 Au at 3.01 Å, 3 Si (1 at 3.04 and 2 at 3.13 Å) and 6 Y (2 at 3.67 and 4 at 3.79 Å)", "Au": "2 Si at 2.72 Å (102° apart) and 7 Y (4 at 3.01, 1 at 3.04 and 2 at 3.13 Å)", "Si": "2 Au at 2.72 Å (102° apart) and 7 Y (4 at 3.01, 1 at 3.04 and 2 at 3.13 Å)"}, "lowest_mixture_of_other_formulas": [{"formula": "YAu", "space_group": "Cmcm", "share_of_atoms": 0.5, "formation_energy_eV_per_atom": -0.957, "structure_is_from": "the Materials Project"}, {"formula": "YSi", "space_group": "Cmcm", "share_of_atoms": 0.5, "formation_energy_eV_per_atom": -0.9, "structure_is_from": "the Materials Project"}], "energy_above_that_mixture_meV_per_atom": 13}, "notes_on_the_results": {"notes": ["No lower state came from starting with parallel spins."]}, "run_times": {"relaxation_and_ground_state": ["The learned potential PET-MAD, first guess at the structure, which DFT may not use (4 atoms): 12 s on 4 vCPUs (Intel Xeon).", "Our DFT code, r²SCAN single point, 4 runs (4 atoms): from 9 s (420 k-points, light settings) to 17 s (420 k-points, spin-polarised, light settings) on 4 vCPUs (AMD EPYC), summing to 53 s.", "Our DFT code, r²SCAN relaxation (4 atoms, 420 k-points, 5 steps): 13 s on 4 vCPUs (AMD EPYC).", "Our DFT code, r²SCAN relaxation (4 atoms, 2,304 k-points, 4 steps): 18 s on 16 vCPUs (AMD EPYC).", "Our DFT code, r²SCAN single point with band energies (4 atoms, 480 k-points, bands at 369 k-points): 18 s on 4 vCPUs (AMD EPYC).", "Our DFT code, r²SCAN single point with density of states (4 atoms, 1,890 k-points): 11 s on 16 vCPUs (AMD EPYC).", "Our DFT code, r²SCAN+SOC single point with density of states (4 atoms, 1,890 k-points): 29 s on 16 vCPUs (AMD EPYC).", "Together these used 22 vCPU-minutes."]}}